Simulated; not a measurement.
{"formula": "CuB2O4", "space_group": "I-42d", "property": "the electronic and static permittivities, Born charges and optical vibrations at Γ", "method": {"name": "the dielectric response, starting from the crystal as relaxed in revPBE+D3", "program": "our DFT code", "run_in": "revPBE+D3", "as_run": ["Our DFT code calculated the response to a field and the vibrations at Γ by perturbation theory in revPBE+D3, for the relaxed crystal, in its magnetic order and averaged over that order's domains."], "by_quantity": ["birefringence: revPBE+D3, of the electrons alone, at long wavelengths; in size", "refractive index: revPBE+D3, of the electrons alone, at long wavelengths"], "in_general": "Perturbation theory gives the electronic permittivity and, except in most magnets, the Born charges. Where it can't take the ground state's functional, another stands in. Harmonic vibrations give the ions' part. Against measurements, r²SCAN's electronic permittivity was typically 5% off (HSE06's 2%), at worst 31% high or 66% low, and the top frequency 3%. Across 120 crystals, r²SCAN's static permittivity was typically 4% off below 20, and 21% above. Our DFT code gives the electrons' response and force constants. A repeat uses VASP. Our own scripts take slopes where runs give only forces or Berry phases, impose symmetry and sum rules, find the modes, and apply Gonze and Lee's formulas.", "caveats": ["In our tests r²SCAN's ε∞ was 7% above measurement in GaAs, but 29% in Cu₂O, whose band edge has d states."]}, "notes": ["Our DFT code calculated the response to a field and the vibrations at Γ by perturbation theory in revPBE+D3, for the relaxed crystal, in its magnetic order and averaged over that order's domains."], "caution": "Some of these results are doubtful; see the notes after them.", "values": {"electronic_permittivity": 4.89, "static_permittivity": 7.7, "refractive_index": 2.211, "birefringence": 0.185, "lowest_optical_vibration_at_Γ_in_cm⁻¹": 104, "highest_vibration_at_Γ_without_the_longitudinal_shift_in_cm⁻¹": 1156, "highest_vibration_at_Γ_with_the_longitudinal_shift_in_cm⁻¹": 1156}, "structure": {"cell": {"a": 11.555, "c": 5.656}, "sites": [["Cu", "4a", 0, 0, 0], ["Cu", "8d", 0.418, 0.25, 0.125], ["B", "8d", 0.9992, 0.25, 0.125], ["B", "16e", 0.1477, 0.6848, 0.4472], ["O", "8d", 0.2522, 0.25, 0.125], ["O", "8d", 0.5841, 0.25, 0.125], ["O", "16e", 0.0705, 0.6591, 0.2435], ["O", "16e", 0.0732, 0.1867, 0.2975]], "relaxed_in": "revPBE+D3", "starting_structure": "a measured one from the Crystallography Open Database"}, "notes_on_the_results": {"notes": ["Electronic permittivity ε∞, with the ions held: 5.16 in the plane of a and b and 4.35 along c, with a mean of 4.89. Well below the gap and above the vibrations, the mean gives a refractive index of 2.211, and the birefringence is 0.185, with the lower index for a field along c. In revPBE+D3, whose gaps are usually too narrow, the least direct gap is only 0.82 eV, so the index and the figures that follow from it may be too large. In our tests r²SCAN's ε∞ was 7% above measurement in GaAs, but 29% in Cu₂O, whose band edge has d states.", "Born charges in e, as means over directions, with their range over an element's sites: Cu +1.86, B +2.45 to +2.51, O −1.76 to −1.63.", "Static permittivity, with the ions free and the cell held: 7.86 in the plane of a and b and 7.38 along c, with a mean of 7.70. Of the 2.82 that the ions add to the mean, 0.37 comes from the vibration at 955 cm⁻¹ (kinetic energy 78% B and 22% O), 0.27 from that at 289 cm⁻¹ (59% O and 33% Cu) and 0.25 from that at 911 cm⁻¹ (50% O and 50% B). The lowest vibration that adds 0.1 or more is at 200 cm⁻¹ (56% O, 32% Cu and 12% B), and adds 0.11. The polar vibrations' mean frequency, weighted by what each adds and taken over inverse squares, is 406 cm⁻¹.", "Optical vibrations at Γ, without the longitudinal shift, run from 104 to 1156 cm⁻¹, and number 123. The lowest one's kinetic energy is 72% Cu and 23% O, and the highest one's 79% B and 21% O. With the field that a long polar wave brings, the polar vibrations reach 1138 cm⁻¹ at most, so the highest frequency is still the 1156 of one that isn't polar."], "on_the_method": {"caveats": ["In revPBE+D3, whose gaps are usually too narrow, the least direct gap is only 0.82 eV, so the index and the figures that follow from it may be too large."]}}, "run_times": {"this_calculation": ["Our DFT code, revPBE+D3 DFPT Γ-point phonons, permittivity and Born charges with their ground state (42 atoms, 81 k-points, 160-point k-mesh for the field's response in a reduced basis, spin-polarised): 61 min on 32 vCPUs (AMD EPYC)."]}}